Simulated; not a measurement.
{"formula": "Y4Mg3Cu", "space_group": "P4/mmm", "property": "magnetic ground state among collinear orders", "method": {"name": "r²SCAN", "program": "dft", "known_error": "On metals with no moment on V to Ni or in an f shell in our tests, it told rightly whether a magnet has a net moment or is an antiferromagnet in 4 of 7, gave moments to 7 of 18 that have no magnetic order, and made weak magnets' moments several times too large. Its competing phases and elements may have used any of our builds. Put on one zero, their energies agreed within 0.13 meV per atom in nine of ten, but about one magnetic run in fifty ended in another state."}, "notes": ["The moments are spins alone, and a site's is that within a sphere whose radius is about 0.4 of its atom's shortest bond.", "A label such as Y1 counts that element's sites, in the structure's order."], "caution": "Some of these results are doubtful; see the notes after them.", "values": {"magnetic_order": "antiferromagnetic", "kind_of_order_is_decided_in_this_method": false, "net_moment_μB_per_formula_unit": 0.0, "site_moments_μB": {"Y1": [0.16, -0.16]}, "list_of_orders": [{"order": "the ground state's order (spins opposed in all of the Y1–Y1 pairs at 4.09 Å and all at 11.55 Å)", "energy_meV_per_magnetic_atom": -3.7}, {"order": "spins opposed in all of the Y1–Y1 pairs at 4.09 Å and none at 11.55 Å", "energy_meV_per_magnetic_atom": -3.6}, {"order": "parallel spins (0.1 μB on Y)", "energy_meV_per_magnetic_atom": 0}, {"order": "no moments", "energy_meV_per_magnetic_atom": 8.6}]}, "structure": {"cell": {"a": 3.639, "c": 15.637}, "sites": [["Y", "2g", 0, 0, 0.1308], ["Y", "2g", 0, 0, 0.3952], ["Mg", "1c", 0.5, 0.5, 0], ["Mg", "2h", 0.5, 0.5, 0.2599], ["Cu", "1d", 0.5, 0.5, 0.5]], "relaxed_in": "r²SCAN", "starting_structure": "a calculated one from the Alexandria database"}, "ground_state": {"method": "r²SCAN", "program": "dft", "energy_above_hull_meV_per_atom": 23}, "notes_on_the_results": {"notes": ["By their coarse meshes of k-points, the list's energies can be several meV off.", "The magnetic order is undecided, since the lowest states are too close to rank with confidence. One of them has a net moment of 0.6 μB per formula unit, and the values are for another. Spins are parallel out to 3.64 Å, and opposed in all of the Y1–Y1 pairs at 4.09 Å and in none at 5.15 Å. The spins form alternating (001) layers, 4.1 to 11.5 Å apart. Only some starts reach its moments, and DFT often gives such a metal moments that the real one lacks, so this one's may not be real.", "This is the lowest state found from 13 collinear starts. The list's distances and energies, per magnetic atom, are from rougher runs with fewer k-points, on the structure relaxed from parallel spins. With the full k-points, and relaxed only where that promised a gain, this state lies 3.3 meV per magnetic atom below parallel spins. Relaxing this order promised next to no gain, so its structure is the one to which the parallel start relaxed. The atoms that count as magnetic here are half of the Y."]}}